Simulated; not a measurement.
{"formula": "Cs2PtBr6", "space_group": "Fm-3m", "property": "spin–orbit splittings at the band edges", "method": {"name": "r²SCAN with spin–orbit coupling", "program": "dft", "known_error": "In our tests on 11 semiconductors with no atom heavier than tellurium, r²SCAN's split-off energies were typically 5% under the measured ones (in Carrier and Wei, arXiv:cond-mat/0403409), while its gaps are usually too narrow, and its spin splittings have had only one test against measurement (Sakano et al., arXiv:1205.3005)."}, "notes": ["The bands, and so the gap, were made self-consistent with spin–orbit coupling, with no atom moved.", "The crystal has an inversion, which with time reversal keeps every level twofold, so no band's spins are split.", "The remaining notes are on the crystal's structure and ground state.", "In our tests on compounds of Rh, Ir, Pd, Pt or Au with oxygen or a halogen, the gap in r²SCAN+rVV10 was typically 30 to 50% narrower than HSE06's, which may itself be too wide."], "caution": "Some of these results are doubtful; see the notes after them.", "values": {"r²SCAN_gap_without_the_coupling_eV": 1.48, "r²SCAN_gap_with_the_coupling_eV": 1.43, "valence_top_at": "Γ", "conduction_bottom_at": "X", "valence_spin_splitting_meV": 0, "valence_spin_splitting_coefficient_α_eV_Å": 0, "conduction_spin_splitting_meV": 0, "conduction_spin_splitting_coefficient_α_eV_Å": 0}, "measured": ["Measured: optical gap 1.88 eV (powder)."], "structure": {"cell": {"a": 10.586}, "sites": [["Cs", "8c", 0.25, 0.25, 0.25], ["Pt", "4a", 0, 0, 0], ["Br", "24e", 0.2353, 0, 0]], "relaxed_in": "r²SCAN+rVV10", "starting_structure": "a calculated one from the Materials Project"}, "ground_state": {"method": "r²SCAN+rVV10", "program": "dft", "energy_above_hull_meV_per_atom": 0, "magnetic_order": "none"}, "notes_on_the_results": {"notes": ["Without the coupling, the valence edge at Γ is a threefold level. With it, the second pair of levels there lies under 1 meV lower than the first, and the third 224 meV lower. The closest fit to one threefold level has a split-off energy of 224 meV. That doesn't count as a value, since without the coupling another level lies 328 meV lower, and the coupling here may be strong enough to mingle the two.", "Without the coupling, the conduction edge isn't a threefold level that lies clear of the other bands, so it gets no split-off energy."]}, "run_times": {"this_property": ["r²SCAN single point, 2 runs (9 atoms): 6 s (3×3×3 k-mesh) and 8 s (5×5×5 k-mesh) on 4 vCPUs (AMD EPYC).", "r²SCAN single point with band energies, 2 runs (9 atoms, 3×3×3 k-mesh): 7 s (bands at 5 k-points) and 8 s (bands at 21 k-points) on 4 vCPUs (AMD EPYC).", "r²SCAN+SOC single point with band energies (9 atoms, 3×3×3 k-mesh, with a search for the band edges over many further k-points): 5 s on 16 vCPUs (AMD EPYC).", "Together these used 3.3 vCPU-minutes."]}}